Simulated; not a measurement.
{"formula": "Ra2CuMn(P2O7)2", "space_group": "P1", "property": "magnetic ground state among collinear orders", "method": {"name": "r²SCAN+U (U = 1.7 eV on Mn)", "program": "dft", "known_error": "On oxides and halides with a U in our tests, it told rightly whether a magnet has a net moment or is an antiferromagnet in 158 of 184, missed measured ordered moments by 0.3 μB on average, and gave an order to 10 of 11 that really have none."}, "notes": ["The moments are spins alone, and a site's is that within a sphere whose radius is about 0.4 of its atom's shortest bond.", "A label such as O3 counts that element's sites, in the structure's order.", "The values with spin–orbit coupling rest on a further run, with no atom moved and the spins started along c. All the others leave it out.", "Nearly all the compounds of Ra from which the hull is built are copies of like elements' compounds, so a missing competing phase is likelier than usual.", "r²SCAN binds monovalent Cu in oxides too weakly against divalent Cu and the metal, by about 0.1 eV for each Cu atom in our test against measurement. So it makes Cu₂O unstable against CuO and Cu, though the real one is stable."], "caution": "Some of these results are doubtful; see the notes after them.", "structure": {"cell": {"a": 5.337, "b": 7.516, "c": 7.76, "alpha": 102.7, "beta": 91.12, "gamma": 94.13}, "sites": [["Ra", "1a", 0, 0, 0], ["Ra", "1a", 0.4154, 0.5495, 0.8603], ["Cu", "1a", 0.0161, 0.1329, 0.5315], ["Mn", "1a", 0.4061, 0.3887, 0.3356], ["P", "1a", 0.501, 0.9674, 0.3366], ["P", "1a", 0.5081, 0.039, 0.7072], ["P", "1a", 0.9167, 0.5088, 0.1485], ["P", "1a", 0.9279, 0.5864, 0.5315], ["O", "1a", 0.1127, 0.437, 0.5243], ["O", "1a", 0.1402, 0.3897, 0.1302], ["O", "1a", 0.2822, 0.1573, 0.7174], ["O", "1a", 0.2987, 0.1098, 0.3508], ["O", "1a", 0.4448, 0.8104, 0.184], ["O", "1a", 0.4825, 0.8971, 0.5177], ["O", "1a", 0.5006, 0.931, 0.8492], ["O", "1a", 0.6585, 0.5069, 0.5394], ["O", "1a", 0.6691, 0.3917, 0.1372], ["O", "1a", 0.7588, 0.154, 0.7127], ["O", "1a", 0.7643, 0.0653, 0.3389], ["O", "1a", 0.9242, 0.6275, 0.0144], ["O", "1a", 0.9464, 0.6449, 0.3416], ["O", "1a", 1.0002, 0.7537, 0.6722]], "relaxed_in": "r²SCAN+U (U = 1.7 eV on Mn)", "starting_structure": "a guess, made by putting other elements into another crystal's structure, with its cell estimated from like compounds, by learned potentials and a fit to DFT's volumes"}, "values": {"magnetic_order": "antiferromagnetic", "kind_of_order_is_decided_in_this_method": true, "net_moment_μB_per_formula_unit": 0.0, "site_moments_μB": {"Cu": [0.72, -0.72], "Mn": [4.15, -4.15], "O3": [0.04, -0.04], "O10": [0.05, -0.05], "O11": [0.05, -0.05]}, "with_spin_orbit": {"sizes_of_spin_moments_μB": {"Cu": 0.71, "Mn": 4.14}}, "without_it_on_the_same_k_points": {"sizes_of_spin_moments_μB": {"Cu": 0.72, "Mn": 4.15}}, "list_of_orders": [{"order": "the ground state's order (spins opposed in all of the Cu–Mn pairs at 3.33 Å, none at 4.32 Å, all at 6.00 Å and none at 6.37 Å)", "energy_meV_per_magnetic_atom": -10.6}, {"order": "spins opposed in all of the Cu–Mn pairs at 3.33 Å, none at 4.32 Å, none at 6.00 Å and none at 6.37 Å", "energy_meV_per_magnetic_atom": -10.6}, {"order": "spins opposed in all of the Cu–Mn pairs at 3.33 Å, none at 4.32 Å, all at 6.00 Å and all at 6.37 Å", "energy_meV_per_magnetic_atom": -10.5}, {"order": "spins opposed in all of the Cu–Mn pairs at 3.33 Å, none at 4.32 Å, none at 6.00 Å and all at 6.37 Å", "energy_meV_per_magnetic_atom": -10.5}, {"order": "Cu opposed to Mn (spins opposed in all of the Cu–Mn pairs at 3.33 Å, all at 4.32 Å, all at 6.00 Å and all at 6.37 Å)", "energy_meV_per_magnetic_atom": -3.4}, {"order": "parallel spins", "energy_meV_per_magnetic_atom": 0}]}, "ground_state": {"method": "r²SCAN+U", "program": "dft", "energy_above_hull_meV_per_atom": 5}, "notes_on_the_results": {"notes": ["By their coarse meshes of k-points, the list's energies can be several meV off.", "Spins are opposed in all of the Cu–Mn pairs at 3.34 Å and in none at 4.31 Å. The spins form (1 0 −1) layers 1.8 to 2.6 Å apart, two up and two down.", "This is the lowest state found from 16 collinear starts. The list's distances and energies, per Cu or Mn atom, are from rougher runs with fewer k-points, on the structure relaxed from parallel spins. With the two compared states relaxed and with the full k-points, this state lies 10.9 meV per Cu or Mn atom below parallel spins. The list leaves out further states, from −7.3 up.", "The crystal has moments on Cu, which has no U, and in our tests on such compounds the gap in r²SCAN+U was typically a third of HSE06's."]}}